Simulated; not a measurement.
{"formula": "Ba2Pt2Al", "space_group": "C2/c", "property": "relaxed structure and formation energy", "method": {"name": "r²SCAN", "program": "our DFT code", "known_error": "On alloys and other crystals with few anions or none in our tests, it missed measured formation enthalpies by 0.05 eV per atom and volumes by 1.5% on average. Its competing phases and elements may have used any of our builds. Put on one zero, their energies agreed within 0.13 meV per atom in nine of ten, but about one magnetic run in fifty ended in another state."}, "notes": ["A learned potential took the relaxation's first steps, and DFT finished it. No distortion of lower symmetry was looked for, except any that an order of spins or orbitals brings, so the crystal may be unstable against one.", "The values with spin–orbit coupling rest on a further run, with no atom moved. All the others leave it out. In our tests on six compounds, our DFT code and VASP differed by 0.01 eV per atom on average in the coupling's effect on the formation energy.", "The hull is built from a list of measured and predicted phases of these elements, in the same method. Most of those were relaxed by a learned potential and then loosely by DFT, which in a few left the potential's cell as it was.", "In our tests the cohesive energies of 22 transition metals missed by 0.4 eV per atom on average, and a compound carries its elements' errors in proportion.", "The states at the Fermi level are averaged over about 0.1 eV.", "The formation energy is relative to bcc Ba, fcc Pt and fcc Al.", "Our list of phases has no other structure of this formula, so none was compared."], "structure": {"cell": {"a": 10.402, "b": 6.374, "c": 8.066, "beta": 101.49}, "sites": [["Ba", "8f", 0.1497, 0.1249, 0.1456], ["Pt", "8f", 0.1233, 0.3738, 0.5049], ["Al", "4e", 0, 0.5929, 0.25]], "relaxed_in": "r²SCAN", "before_relaxation": {"source": "a calculated one from the Alexandria database", "space_group": "C2/c", "cell": {"a": 10.47, "b": 6.393, "c": 8.188, "beta": 101.38}, "sites": [["Ba", "8f", 0.1506, 0.1221, 0.1477], ["Pt", "8f", 0.1226, 0.3749, 0.5055], ["Al", "4e", 0, 0.5917, 0.25]]}}, "values": {"formation_energy_eV_per_atom": -0.858, "energy_above_hull_meV_per_atom": 51, "cohesive_energy_eV_per_atom": 4.66, "band_gap_eV": 0.0, "states_at_fermi_level_per_eV_per_atom": 0.25, "unenhanced_sommerfeld_coefficient_mJ_per_K2_per_mol_of_atoms": 0.58, "density_g_per_cm3": 8.77, "volume_Å3_per_atom": 26.2, "magnetic_order": "none", "formation_energy_with_spin_orbit_eV_per_atom": -0.827, "band_gap_with_spin_orbit_eV": 0.0, "states_at_fermi_level_with_spin_orbit_per_eV_per_atom": 0.22, "dimensions_of_bonding": 3, "is_polar": false, "nearest_neighbours_Å": {"Pt–Al": 2.57, "Ba–Pt": 3.27}, "neighbours": {"Ba": "6 Pt at 3.27 to 3.38 Å, 4 Al at 3.54 to 3.89 Å and 5 Ba at 3.79 to 3.99 Å", "Pt": "2 Al at 2.57 and 2.60 Å (109° apart), 2 Pt at 3.02 and 3.09 Å and 6 Ba at 3.27 to 3.38 Å", "Al": "4 Pt (2 at 2.57 and 2 at 2.60 Å) and 8 Ba at 3.54 to 3.89 Å"}, "lowest_mixture_of_other_formulas": [{"formula": "BaPtAl", "space_group": "P2_13", "share_of_atoms": 0.6, "formation_energy_eV_per_atom": -0.92, "structure_is_by_analogy": true}, {"formula": "BaPt", "space_group": "P6_3/mmc", "share_of_atoms": 0.4, "formation_energy_eV_per_atom": -0.893, "structure_is_from": "the Materials Project"}], "energy_above_that_mixture_meV_per_atom": 51}, "notes_on_the_results": {"notes": ["The relaxed crystal is itself among the listed phases, one built by analogy with a form of Ca₂Pt₂Al.", "No lower state came from starting with parallel spins.", "It has no gap, as the valence and conduction bands overlap, by at least 0.48 eV.", "With spin–orbit coupling it has no gap, as the valence and conduction bands overlap by at least 0.40 eV. Without it there is none, as they overlap by at least 0.48 eV. The two overlaps come from different k-points, so a change in them needn't all be the coupling's."]}, "run_times": {"relaxation_and_ground_state": ["The learned potential PET-MAD, first guess at the structure, which DFT may not use (10 atoms): 11 s on 4 vCPUs (Intel Xeon).", "Our DFT code, r²SCAN single point, 2 runs (10 atoms): 15 s (36 k-points, spin-polarised) and 19 s (147 k-points, light settings) on 4 vCPUs (Intel Xeon).", "Our DFT code, r²SCAN single point, 3 runs (10 atoms): from 5 s (147 k-points, spin-polarised, light settings) to 16 s (384 k-points) on 16 vCPUs, summing to 33 s.", "Our DFT code, r²SCAN relaxation, 2 runs (10 atoms): 18 s (144 k-points, 5 steps) and 29 s (384 k-points, 3 steps) on 16 vCPUs (Intel Xeon).", "Our DFT code, r²SCAN single point with band energies, 3 runs (10 atoms, 192 k-points): from 4 s (bands at 15 k-points) to 22 s (bands at 268 k-points) on 16 vCPUs, summing to 37 s.", "Our DFT code, r²SCAN single point with density of states (10 atoms, 75 k-points, 600-point k-mesh for the density of states): 12 s on 16 vCPUs (Intel Xeon).", "Our DFT code, r²SCAN+SOC single point with density of states (10 atoms, 75 k-points, 600-point k-mesh for the density of states): 53 s on 16 vCPUs (Intel Xeon).", "Our DFT code, r²SCAN+SOC single point with band energies (10 atoms, 75 k-points, bands at 13 k-points): 25 s on 16 vCPUs (Intel Xeon).", "Together these used 58 vCPU-minutes."]}}